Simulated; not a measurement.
{"formula": "ZrSnBi", "space_group": "P4/nmm", "property": "orbital make-up of the electronic states", "method": {"name": "r²SCAN+rVV10, with Löwdin's projections of the states", "program": "our DFT code", "known_error": "In our tests on 61 crystals, our DFT code and VASP agreed within 0.05 eV on a centre and 1 point on a share nine times in ten, but another choice of orbitals often changes a share by 10 to 60% of itself, and typically moves a centre by 0.1 eV, or by 0.3 for an early metal's d and 0.7 for a metal's p."}, "notes": ["Our DFT code projects the states on free atoms' orbitals, made orthogonal by Löwdin's method, and our own script averages over energy, so counts and shares are approximate.", "A shell's centre is the mean energy of the middle 80% of its filled states, over all its element's atoms, and its marks are the means around their 10% and 90% points. Its count includes its share of the bonds, so a formally empty shell has one too.", "Energies are from the Fermi level, and states are counted down to −17 eV. A shell may have gaps between its marks, so its centre is a mean and needn't be a level. Weight in a distant band can pull a mark far out, and the centre too.", "Densities of states are of both spins, and are converged to about 5%, except beside narrow peaks and in dips. Those at the Fermi level are averaged over about 0.1 eV, so beside a steep edge they take in its tail.", "The rest of the states lies in shells that aren't named, such as most elements' outer s, or in no orbital, as between the atoms. Most metals' empty p shells aren't projected on, so their neighbours' counts and shares take in part of that weight.", "These states are calculated without spin–orbit coupling, which would split Bi 6p and Sn 5p."], "values": {"filled_shells": {"Zr 4d": {"electrons_per_atom": 3.1, "centre_eV": -1.72, "lower_mark_eV": -6.0, "upper_mark_eV": -0.4}, "Sn 5s": {"electrons_per_atom": 1.3, "centre_eV": -7.59, "lower_mark_eV": -10.4, "upper_mark_eV": -3.1}, "Sn 5p": {"electrons_per_atom": 2.7, "centre_eV": null, "lower_mark_eV": null, "upper_mark_eV": -0.8}, "Bi 6s": {"electrons_per_atom": 1.7, "centre_eV": -10.7, "lower_mark_eV": -11.8, "upper_mark_eV": -8.1}, "Bi 6p": {"electrons_per_atom": 3.4, "centre_eV": -2.38, "lower_mark_eV": -4.5, "upper_mark_eV": -0.7}}, "states_at_the_fermi_level_per_eV_per_atom": 0.39, "mean_states_per_eV_per_atom_in_ranges_from_the_fermi_level": {"−1.5 to 0 eV": 0.8, "−0.3 to 0 eV": 0.46, "0 to 0.3 eV": 0.36, "0 to 1.5 eV": 0.33}, "shares_at_the_fermi_level_percent": {"Zr 4d": 52, "Bi 6p": 25, "Sn 5p": 16, "Sn 5s": 2, "Bi 6s": 1, "the rest": 4}, "states_at_the_fermi_level_per_eV_per_atom_of_its_element": {"Zr 4d": 0.61, "Sn 5s": 0.029, "Sn 5p": 0.19, "Bi 6s": 0.013, "Bi 6p": 0.29}}, "structure": {"origin_choice": 2, "cell": {"a": 4.082, "c": 8.912}, "sites": [["Zr", "2c", 0.25, 0.25, 0.2599], ["Sn", "2a", 0.75, 0.25, 0], ["Bi", "2c", 0.25, 0.25, 0.6191]], "relaxed_in": "r²SCAN+rVV10", "starting_structure": "a calculated one from the Alexandria database"}, "ground_state": {"method": "r²SCAN+rVV10", "program": "our DFT code", "energy_above_hull_meV_per_atom": 0, "magnetic_order": "none"}, "notes_on_the_results": {"notes": ["Part of Sn 5p lies far down, among the s bands, which pull its lower mark down to −8.1 eV, and can pull its centre too, which comes out at −3.16 eV, so neither is given as a value.", "Within 1.5 eV of the Fermi level the density of states, per eV and atom and averaged over about 0.1 eV, is highest (1.28) at −1.30 eV. It stays above half of that from −2.08 to −0.53 eV, which reaches beyond those 1.5 eV. Within 1.5 eV of the Fermi level it is lowest (0.27) at +0.55 eV."]}, "run_times": {"this_property": ["Our DFT code, r²SCAN+rVV10 single point with density of states (6 atoms, 324 k-points, 2,048-point k-mesh for the density of states): 11 s on 16 vCPUs (AMD EPYC)."]}}